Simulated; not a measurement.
{"formula": "CaSc2O4", "space_group": "Fd-3m", "property": "point defect", "of": {"defect": "F on O's site"}, "method": {"name": "HSE06 supercell at one k-point, with the atoms held where r²SCAN left them after a search in PBEsol, and corrected for its size", "program": "VASP 6.6.1, with our DFT code for the band gap and the permittivities, and pydefect 0.10.1 for the correction"}, "notes": ["Charges from +1 to −1 were calculated, in a supercell of 84 atoms whose images lie 11.1 Å apart. There, at one mean-value k-point, away from Γ, VASP relaxed ten defect structures with PBEsol, and then, with r²SCAN, the best at each charge that the defect held. A relaxation stops, often at its first step in the second functional, once it is predicted to gain under 4 meV more in the first or 8 meV in the second, and that gain is counted. One that runs out of steps may have up to 50 meV left. The size correction (after Kumagai and Oba) uses a static permittivity of 16.3.", "Only the nearest neighbours are listed, so longer bonds may be left out.", "The remaining notes are on the crystal's structure and ground state.", "The gap in r²SCAN is typically 20 to 30% too narrow, by our tests."], "caution": "Some of these results are doubtful; see the notes after them.", "values": {"host_band_gap_eV": 5.57, "stable_charges": [1, 0], "further_charges_may_be_stable": true, "transition_levels": [{"charges": "+1/0", "above_valence_band_eV": 5.52, "below_conduction_band_eV": 0.05, "kind": "shallow donor"}]}, "structure": {"origin_choice": 2, "cell": {"a": 9.068}, "sites": [["Ca", "8a", 0.125, 0.125, 0.125], ["Sc", "16d", 0.5, 0.5, 0.5], ["O", "32e", 0.2662, 0.2662, 0.2662]], "relaxed_in": "r²SCAN", "starting_structure": "a calculated one from the Open Quantum Materials Database"}, "ground_state": {"method": "r²SCAN", "program": "our DFT code", "energy_above_hull_meV_per_atom": 25, "magnetic_order": "none"}, "notes_on_the_results": {"notes": ["VASP then ran HSE06 on two of the defect's structures and on the perfect cell, with the atoms held. Those are the states that were stable in r²SCAN or might become so, and the hybrid hasn't tested any other charge. The valence-band top is the perfect cell's highest level, moved by r²SCAN's step from its k-point to the true top, and the gap of 5.6 eV is HSE06's by our DFT code.", "As the Fermi level rises through the gap, the defect's charge goes from +1 to 0. (+1/0) is shallow: no deeper state of its electron was found, and a hydrogen-like model with a calculated band mass of 0.95 free-electron masses binds it by roughly 0.048 eV. No negative state was found to be stable in the gap (but no starting structure put a second electron into the first one's distortion).", "Counting from the valence-band top, the study from r²SCAN's energies, in the same gap, has (+1/0) at 5.35 eV. That study's energy at a charge of 0 isn't plain r²SCAN's, whose self-interaction tends to spread a carrier. The trapped electron's energy is taken from its orbital, as calculated in the same structure without that carrier. Not all of that study's levels are settled.", "At a charge of +1, it has 1 Ca at 2.24 Å and 3 Sc at 2.30 Å, where O had 3 Sc at 2.13 Å and 1 Ca at 2.22 Å.", "At a charge of −1 the extra electrons spread widely from each of the search's usual starting structures that settled in PBEsol, whose conduction band lies too low. So four distorted starting structures were relaxed again at a k-point where that band lies 0.33 eV higher. None gave a settled structure with those electrons localised in the gap. A DX centre isn't ruled out.", "A shallow level's depth isn't the hybrid's own, since the model takes its mass and permittivity from the study in r²SCAN. HSE06 often makes so wide a gap too narrow, by a few tenths of an eV or, in the widest, by over 2 eV, so levels may lie further from one edge or both than is given, and one just inside the true gap may be missed.", "The remaining notes are on the crystal's structure and ground state.", "The crystal lies 25 meV per atom above another structure of this formula, a measured one (COD 1528585) in space group Pnma."], "on_the_method": {"known_error": "Twenty donors' levels were 0.13 eV from measured ones on average, but the eight deeper than 0.1 eV were 0.3 off and the worst 1.2."}}, "run_times": {"this_property": ["Our DFT code, r²SCAN single point (14 atoms, 4×4×4 k-mesh): 6 s on 4 vCPUs (Intel Xeon).", "Our DFT code, HSE06 single point with band energies (14 atoms, 3×3×3 k-mesh, bands at 1 k-point): 11 s on 16 vCPUs (Intel Xeon).", "Our DFT code, r²SCAN single point with band energies (14 atoms, 5×5×5 k-mesh, bands at 4 k-points): 6 s on 4 vCPUs (Intel Xeon).", "Our DFT code, r²SCAN DFPT Γ-point phonons, permittivity and Born charges with their ground state (14 atoms, 4×4×4 k-mesh, further k-points of its own for the field's response): 21 s on 16 vCPUs (AMD EPYC).", "pydefect, finite-size charge corrections, 13 runs: 1 to 2 s each on 4 vCPUs, summing to 25 s.", "Its runs, timed or not, include those on the perfect crystal, and the semilocal search for the defect's structures."]}}